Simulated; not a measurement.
{"subject": "a clean grain boundary", "material": "Al (fcc)", "boundary": "Σ3 (44-5)/(-2-27)[1-10] asymmetric tilt boundary", "method": "Plane-wave PAW DFT in our DFT code, at 0 K, without vibrations or spin–orbit coupling. The cell is a periodic bicrystal of 133 atoms, with two equivalent boundaries about 18 Å apart. r²SCAN relaxed its atoms (to 0.01 eV/Å, from a shaken start in place of the program's test for saddles) and its third vector, with the other two held at r²SCAN's bulk lattice. The boundary's energy is the bicrystal's excess over the perfect crystal, on the same k-points in the plane. The work of separation is the energy to part one boundary into two faces in the same repeat, so it has no plastic work and no larger reconstruction. The faces are as the cut leaves them, and may keep part of the boundary. r²SCAN relaxed the faces on a coarser mesh, and their energy is on the bicrystal's. The values in PBEsol and RPBE are single points on r²SCAN's structures, scaled evenly to each method's own bulk volume. The bicrystal's mesh has 72 k-points, a Gaussian smearing of 0.15 eV is extrapolated to none, and the smooth cutoff's middle is 450 eV in r²SCAN, 450 eV in PBEsol and 450 eV in RPBE. The search for lower electronic states was on for these energies.", "search": "Potentials only proposed the structures. 2,412 trials, many with annealing, varied the grains' slide and the boundary's number of atoms, in one coincidence cell alone. Most ran on the learned potential NEP89, and the learned potential PET-MAD ranked the best. The first two searches, which were independent, ended on the same energy. r²SCAN relaxed 4 candidates, and this is the lowest that ended soundly, or the simplest within 0.003 J/m² plus 0.7% of it. The cut is the weakest that the potential found among 85 flat and wavy ones, with the two weakest compared in r²SCAN.", "lab_check": "This sort missed its lab check, of clean boundaries in metals. The median of three of our higher-energy boundaries stood for a polycrystal. The energies were measured hot, and ours are at 0 K. Works of separation are unchecked.", "our_tests": "These are of samples from all our crystals. Of 62 boundaries searched again, about three times as long and from other seeds, 4 fell by 3 to 5% in energy and no other by over 1%. In 30, grains 1.7 times as thick changed the energy by 1.3% on average (at most 6.5%), and the excess volume by 0.03 Å (10% of its mean). Relaxing 13 again, with no symmetry and the program's own tolerances and test for saddles, left 12 within 0.5%, while one grain of the other transformed. On six, VASP's r²SCAN was within 3% of our DFT code's in the work of separation, and in the energy within 4%, or 0.003 J/m² for a twin of 0.02.", "geometry": {"disorientation_deg": 60.0, "lower_grain's_directions": {"x": "[1-10]", "y": "[-5-5-8]"}, "r²SCAN_lattice_constants_A": [3.995, 3.995, 3.995], "in_series": ["the misorientation of the (111) twin, on other planes through [1-10], at 76.7° (the plane's inclination to (111))"]}, "boundary_energy_J_m2": {"r²SCAN": 0.516, "PBEsol": 0.421, "RPBE": 0.375}, "work_of_separation_J_m2": {"r²SCAN": 1.59, "PBEsol": 1.76, "RPBE": 1.32}, "agreement": "The methods agree on the sign of the boundary's energy, and span 27% of r²SCAN's value. The methods agree on the sign of the work of separation, and span 28% of r²SCAN's value.", "r²SCAN_plain_faces": {"about": "r²SCAN relaxed the perfect crystal's slab, 14 Å thick or more and in its smallest repeat, at the flat cut on this plane that the potential found weakest. Where the grains' planes differ, it's the mean of their two slabs. The work to those faces is the work of that cleaving less the boundary's energy.", "work_of_cleaving_the_perfect_crystal_J_m2": 2.09, "work_of_separation_to_those_faces_J_m2": 1.58}, "r²SCAN_form": {"about": "A bond joins atoms within 3.41 Å. An atom is disturbed if its nearest shells, of twelve or more atoms, lie, as a root mean square, over a tenth of the shortest bond from their places in either grain. A hole's radius is the distance from its middle to the nearest nucleus. Counts are for one boundary.", "excess_volume_A3_per_A2": 0.31, "repeat_in_coincidence_cells": 1, "repeat's_area_A2": 60.2, "the_boundary's_plane_is": "no mirror or glide plane", "disturbed_atoms_per_nm2": 33.2, "net_bonds_missing_per_nm2": 6.6, "bonds_cut_in_separation_per_nm2": 44.8, "shortest_distances_A": {"bicrystal": {"Al–Al": 2.69}, "bulk": {"Al–Al": 2.82}}, "roomiest_hole's_radius_A": {"bicrystal": 2.15, "bulk": 2.0}}, "r²SCAN_sites": {"about": "The 12 most disturbed of the boundary's unlike sites, and then the bulk's.", "columns": ["element", "height_over_the_boundary_A", "in_each_repeat", "bonds", "shortest_bond_A", "mean_bond_A", "voronoi_volume_A3"], "rows": [["Al", 0.3, 1, 11, 2.69, 2.82, 16.5], ["Al", -1.49, 1, 11, 2.7, 2.83, 16.8], ["Al", 0.08, 1, 11, 2.73, 2.83, 16.7], ["Al", -0.72, 1, 11, 2.72, 2.84, 16.8], ["Al", 1.85, 1, 11, 2.71, 2.8, 16.0], ["Al", 1.05, 1, 11, 2.7, 2.8, 16.1], ["Al", 2.76, 1, 11, 2.73, 2.81, 16.4], ["Al", 1.96, 1, 11, 2.72, 2.82, 16.5], ["Al", 0.26, 1, 13, 2.82, 2.98, 18.0], ["Al", 1.19, 1, 11, 2.7, 2.82, 16.6], ["Al", -0.45, 1, 13, 2.82, 2.98, 17.9], ["Al", -1.22, 1, 11, 2.7, 2.81, 16.2], ["Al", "bulk", null, 12, 2.82, 2.82, 15.9]]}, "r²SCAN_other_forms": [{"repeat_in_coincidence_cells": 1, "boundary_energy_J_m2": 0.518, "excess_volume_A3_per_A2": 0.32}], "r²SCAN_structure": {"about": "The relaxed bicrystal, in Cartesian Å. One boundary lies at z = 17.91, and the other at about 3.", "cell": [[2.825, 0.0, 0.0], [0.0, 21.326, 0.0], [1.412, 2.875, 35.812]], "atoms": ["Al 1.41 9.88 0.13", "Al 2.82 5.24 0.54", "Al 1.41 0.52 0.72", "Al 2.82 17.20 0.83", "Al 2.82 7.81 1.49", "Al 1.41 12.76 1.60", "Al 1.41 3.13 1.63", "Al 2.82 10.47 2.38", "Al 2.82 19.97 2.42", "Al 2.82 15.07 2.61", "Al 1.41 17.59 3.11", "Al 1.41 5.86 3.14", "Al 1.41 0.98 3.40", "Al 2.82 3.51 3.91", "Al 2.82 8.15 4.17", "Al 2.82 12.94 4.44", "Al 1.41 10.55 4.67", "Al 1.41 15.38 4.98", "Al 1.41 20.21 5.27", "Al 2.82 17.82 5.40", "Al 2.82 1.33 5.78", "Al 2.82 6.14 6.12", "Al 1.41 3.76 6.20", "Al 1.41 8.57 6.58", "Al 2.82 11.06 6.94", "Al 1.41 13.46 7.02", "Al 2.82 15.89 7.38", "Al 1.41 18.36 7.69", "Al 2.82 20.76 7.83", "Al 1.41 1.85 8.18", "Al 2.82 4.32 8.50", "Al 1.41 6.72 8.66", "Al 2.82 9.15 8.96", "Al 1.41 11.61 9.27", "Al 2.82 14.03 9.49", "Al 1.41 16.45 9.74", "Al 2.82 18.91 10.04", "Al 1.41 21.33 10.30", "Al 2.82 2.41 10.55", "Al 1.41 4.87 10.85", "Al 2.82 7.30 11.10", "Al 1.41 9.71 11.32", "Al 2.82 12.18 11.63", "Al 1.41 14.61 11.93", "Al 2.82 17.01 12.09", "Al 1.41 19.47 12.41", "Al 2.82 21.89 12.76", "Al 1.41 2.96 12.90", "Al 2.82 5.44 13.21", "Al 1.41 7.86 13.57", "Al 2.82 10.26 13.65", "Al 1.41 12.75 14.01", "Al 1.41 17.56 14.39", "Al 2.82 15.18 14.47", "Al 2.82 20.00 14.81", "Al 2.82 3.50 15.19", "Al 1.41 22.44 15.32", "Al 1.41 5.95 15.61", "Al 1.41 10.78 15.92", "Al 2.82 8.39 16.15", "Al 2.82 13.18 16.42", "Al 2.82 17.82 16.68", "Al 1.41 20.34 17.19", "Al 1.41 15.47 17.45", "Al 1.41 3.74 17.48", "Al 2.82 6.25 17.98", "Al 2.82 22.69 18.17", "Al 2.82 10.85 18.21", "Al 1.41 18.19 18.96", "Al 1.41 8.57 18.99", "Al 2.82 13.51 19.10", "Al 2.82 4.13 19.76", "Al 1.41 20.80 19.87", "Al 2.82 16.09 20.05", "Al 1.41 11.45 20.47", "Al 2.82 6.73 20.67", "Al 1.41 2.04 20.83", "Al 2.82 18.75 21.26", "Al 1.41 14.06 21.46", "Al 2.82 9.34 21.58", "Al 1.41 4.70 22.05", "Al 2.82 21.35 22.25", "Al 1.41 16.67 22.49", "Al 2.82 12.00 22.80", "Al 1.41 7.33 23.03", "Al 2.82 2.63 23.28", "Al 1.41 19.30 23.60", "Al 2.82 14.62 23.84", "Al 1.41 9.93 24.05", "Al 2.82 5.27 24.39", "Al 1.41 21.91 24.63", "Al 2.82 17.24 24.89", "Al 1.41 12.56 25.17", "Al 2.82 7.89 25.41", "Al 1.41 3.21 25.68", "Al 2.82 19.86 25.97", "Al 1.41 15.18 26.22", "Al 2.82 10.51 26.46", "Al 1.41 5.84 26.75", "Al 2.82 22.48 27.01", "Al 1.41 17.80 27.28", "Al 2.82 13.13 27.55", "Al 1.41 8.46 27.79", "Al 2.82 3.78 28.06", "Al 1.41 20.42 28.34", "Al 2.82 15.74 28.61", "Al 1.41 11.07 28.85", "Al 2.82 6.40 29.12", "Al 1.41 23.05 29.39", "Al 2.82 18.36 29.65", "Al 1.41 13.69 29.94", "Al 2.82 9.02 30.18", "Al 1.41 4.34 30.44", "Al 2.82 20.99 30.72", "Al 1.41 16.31 30.99", "Al 2.82 11.64 31.23", "Al 1.41 6.96 31.51", "Al 2.82 23.61 31.77", "Al 1.41 18.93 32.01", "Al 2.82 14.27 32.35", "Al 1.41 9.58 32.56", "Al 2.82 4.90 32.80", "Al 1.41 21.57 33.12", "Al 2.82 16.87 33.37", "Al 1.41 12.20 33.60", "Al 2.82 7.53 33.91", "Al 1.41 2.85 34.15", "Al 2.82 19.50 34.35", "Al 1.41 14.86 34.82", "Al 2.82 10.14 34.94", "Al 1.41 5.45 35.14", "Al 2.82 22.16 35.57", "Al 1.41 17.47 35.73"]}, "run_times": ["search for the boundary's low forms, on the learned potential NEP89 (in LAMMPS) and the learned potential PET-MAD, 2 runs: 910 to 1,389 s each on 16 vCPUs (AMD EPYC).", "r²SCAN relaxation of the bulk, in our DFT code (1 atoms): 8 s on 16 vCPUs (AMD EPYC).", "r²SCAN relaxation of one form of the boundary, with single points of it and of the perfect crystal, in our DFT code, 2 runs (129 atoms): 856 to 1,305 s each on 16 vCPUs (AMD EPYC 9755).", "r²SCAN relaxation of one form of the boundary, with single points of it and of the perfect crystal, in our DFT code, 2 runs (131 to 133 atoms): 248 to 454 s each on 32 vCPUs (AMD EPYC 9755, Intel Xeon).", "r²SCAN single points of the bicrystal and the perfect crystal, in our DFT code, 2 runs (131 to 133 atoms): 757 to 1,388 s each on 32 vCPUs (AMD EPYC 9755, Intel Xeon).", "search for the weakest cut, on the learned potential PET-MAD (133 atoms): 132 s on 16 vCPUs (AMD EPYC).", "r²SCAN relaxation and single point of the cleaved cell, in our DFT code, 2 runs (133 atoms): 271 to 273 s each on 32 vCPUs (Intel Xeon).", "PBEsol relaxation of the bulk, in our DFT code (1 atoms): 8 s on 16 vCPUs (AMD EPYC).", "PBEsol single points of the bicrystal and the perfect crystal, in our DFT code (133 atoms): 792 s on 32 vCPUs (Intel Xeon).", "PBEsol single point of the cleaved cell, in our DFT code (133 atoms): 240 s on 32 vCPUs (Intel Xeon).", "RPBE relaxation of the bulk, in our DFT code (1 atoms): 9 s on 16 vCPUs (AMD EPYC).", "RPBE single points of the bicrystal and the perfect crystal, in our DFT code (133 atoms): 869 s on 32 vCPUs (Intel Xeon).", "RPBE single point of the cleaved cell, in our DFT code (133 atoms): 163 s on 32 vCPUs (Intel Xeon).", "search for the perfect crystal's weakest flat cut, on the learned potential PET-MAD (53 atoms): 29 s on 8 vCPUs (AMD EPYC).", "r²SCAN relaxation and single point of the cleaved cell, in our DFT code, 2 runs (53 atoms): 98 to 100 s each on 16 vCPUs (AMD EPYC, Intel Xeon)."]}